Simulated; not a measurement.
{"material": "P4₂/mnm MgF₂(100) on Fm-3m TiC(100)", "what": "A dielectric film's permittivity, and the inverse capacitance of its ideal interface, calculated in r²SCAN+rVV10", "check_against_measurements": "The interface capacitance from this method failed its check against measurements, so it is only an ideal, abrupt interface's and shouldn't be taken for a real device's. On six measured capacitors it did worse than guessing, being about 60 m²/F too low for two of amorphous Al₂O₃, for which sapphire stood in, and from 7 too low to 9 too high for the others. The permittivities were far better than guessing, but also missed the bars that were set beforehand: the static one through a few crystals with soft modes, and the electronic one narrowly.", "cell": {"method": "Both lattices are from r²SCAN+rVV10 in VASP, and the electrode is strained to fit the film. This is the pair's smallest fit, whose faces needn't be those that would grow. The learned potential PET-MAD, with D3's dispersion, relaxed 32 placings and chose the endings and how the two lie. r²SCAN+rVV10 in our DFT code then relaxed the stack to 0.01 eV/Å, within any symmetry that it nearly had, and with the electrode's last 3 Å held where that potential left it. The DFT runs have no spin. It wasn't searched for unstable modes, and nothing tests whether the two would react.", "film": {"bulk_lattice_lengths_A": [4.586, 4.586, 3.027], "atoms": 60, "thickness_between_outer_atoms_A": 22.5, "plane_at_the_interface_before_relaxing": "2 F"}, "electrode": {"bulk_lattice_lengths_A": [4.326, 4.326, 4.326], "atoms": 30, "thickness_between_outer_atoms_A": 8.8, "plane_at_the_interface_before_relaxing": "3 Ti and 3 C", "strain_in_the_plane": "−0.0% and −1.1%"}, "shortest_distance_across": "2.11 Å, from the electrode's Ti to the film's F"}, "definitions": "The permittivity is along the film's normal. For a film of thickness t, 1/C per area is t/(ε ε₀) plus this one interface's inverse capacitance, and a capacitor's other interface adds its own. t counts from where the film would begin if all its atoms had the density of its middle, and each Å by which that plane is moved into the film adds 11.29/ε m²/F. A negative value only means that the film acts thinner than t. The added oxide thickness is the same quantity in Å of SiO₂. The electrode's imperfect screening is included. A small part of that, the Fermi level's rise within its bands, was worked out from its levels outside the program. Here t counts from 1.53 Å above the electrode's highest atom. Our DFT code's own output counts t from the input's dielectric_boundary, midway between the two sides, and lacks that small part, so it prints another value.", "with_relaxed_ions": {"method": "r²SCAN+rVV10, on 9×3 k-points with 0.15 eV of Gaussian smearing. A charged sheet over the film draws in 3×10¹² electrons per cm², and the values come from a straight line through the potential's change in the film. The ions relax in its field, at 0 K, with the film free along its normal and in shear but clamped in its plane. Constant forces cancel those that the first relaxation left.", "program": "Our DFT code (PAW, 500 eV)", "known_error": "The permittivity was a median of 4% from measurements at room temperature, on 39 crystals, but four of the five measured above 30 came out 18 to 110% too high. The inverse capacitance failed its check, and in trials on about 40 stacks a thicker film, a tighter relaxation or an electrode's finer k-mesh moved it by up to 0.8 m²/F, but for one that then fell into another structure.", "warnings": ["Some of these results are doubtful; see the notes after them."], "errors_from_the_lines_bend_and_any_leak_alone": {"permittivity": 0.06, "inverse_capacitance_m2_per_F": 0.3}, "static_permittivity": 5.37, "inverse_interface_capacitance_m2_per_F": -1.4, "added_oxide_thickness_A": -0.5, "notes_on_the_results": {"warnings": ["The gate stack's results may be inaccurate because the permittivity varies by 1.0% near the middle of the film. Use a thicker film of one material.", "Relaxing the ions changes the inverse capacitance by 5 m²/F. So large a step can come from a soft shift of the whole film, which depends on this cell's own bonding."]}}, "with_frozen_ions": {"method": "r²SCAN+rVV10, on 9×3 k-points with 0.15 eV of Gaussian smearing. A charged sheet over the film draws in 3×10¹² electrons per cm², and the values come from a straight line through the potential's change in the film. The ions are frozen.", "program": "Our DFT code (PAW, 500 eV)", "known_error": "The permittivity was 5% too high on average, against 36 measured crystals. This inverse capacitance wasn't compared with measurements. A k-mesh twice as fine moved it by up to 0.3 m²/F on ten electrodes. VASP repeated it within 0.5 on five of the six stacks that had a value in both codes.", "errors_from_the_lines_bend_and_any_leak_alone": {"permittivity": 0.0005, "inverse_capacitance_m2_per_F": 0.02}, "electronic_permittivity": 1.96, "inverse_interface_capacitance_m2_per_F": 4.1, "added_oxide_thickness_A": 1.4}, "bulk_crystal": {"method": "The dielectric response of the film's bulk crystal in r²SCAN+rVV10, along the film's normal, at 0 K and in a fixed cell", "program": "our DFT code", "known_error": "Against measurements, the electronic value was 5% too high on average (41 crystals). The static one was a median of 5% off (43), but up to 60% too high where a mode is soft, and over three times too high in rutile.", "pressure_at_this_lattice_GPa": 1.2, "static_permittivity": 5.29, "electronic_permittivity": 1.96}, "structure": {"about": "As relaxed above. The first 60 atoms are the film's.", "cell_in_the_plane_A": [[3.027, 0.0], [0.0, 9.173]], "symbols": "F Mg F F Mg F F Mg F F Mg F F Mg F F Mg F F Mg F F Mg F F Mg F F Mg F F Mg F F Mg F F Mg F F Mg F F Mg F F Mg F F Mg F F Mg F F Mg F F Mg F Ti C Ti C Ti C Ti C Ti C Ti C Ti C Ti C Ti C Ti C Ti C Ti C Ti C Ti C Ti C", "positions_A": "3.03 1.54 39.24; 1.51 2.17 38.29; 3.03 3.25 37.45; 1.51 0.90 36.82; 3.03 -0.06 35.96; 1.51 3.58 35.08; 0.00 1.30 34.53; 1.51 2.23 33.64; 0.00 3.16 32.75; 1.51 0.86 32.22; 0.00 -0.06 31.33; 1.51 3.61 30.44; 0.00 1.31 29.92; 1.51 2.24 29.02; 0.00 3.15 28.12; 1.51 0.86 27.61; 0.00 -0.05 26.71; 1.51 3.59 25.80; 0.00 1.30 25.28; 1.51 2.21 24.37; 0.00 3.17 23.51; 1.51 0.81 22.96; 0.00 -0.12 22.04; 1.51 3.63 21.29; 0.00 1.34 20.74; 1.51 2.32 19.90; 3.03 3.26 19.03; 1.51 0.95 18.53; 3.03 0.08 17.62; 1.51 3.01 16.85; 3.03 6.13 39.24; 1.51 6.76 38.28; 3.03 7.84 37.45; 1.51 5.49 36.81; 3.03 4.53 35.96; 1.51 8.17 35.08; 0.00 5.88 34.53; 1.51 6.82 33.65; 0.00 7.74 32.75; 1.51 5.45 32.22; 0.00 4.53 31.33; 1.51 8.19 30.43; 0.00 5.90 29.91; 1.51 6.81 29.01; 0.00 7.74 28.12; 1.51 5.44 27.60; 0.00 4.51 26.70; 1.51 8.20 25.82; 0.00 5.90 25.29; 1.51 6.84 24.41; 0.00 7.73 23.50; 1.51 5.51 22.97; 0.00 4.58 22.12; 1.51 8.11 21.11; 3.03 5.80 20.53; 1.51 6.71 19.61; 3.03 7.70 18.82; 1.51 5.40 17.97; 0.00 4.21 17.28; 1.51 8.54 16.71; 1.51 5.80 6.10; 0.00 4.28 6.00; 0.00 4.28 8.20; 1.51 5.80 8.18; 1.51 5.80 10.35; 0.00 4.27 10.35; 0.00 4.26 12.51; 1.51 5.79 12.51; 1.51 5.83 14.56; 0.00 4.32 14.78; 1.51 2.75 6.10; 0.00 1.22 6.00; 0.00 1.22 8.20; 1.51 2.75 8.18; 1.51 2.75 10.36; 0.00 1.22 10.35; 0.00 1.22 12.52; 1.51 2.75 12.56; 1.51 2.74 14.71; 0.00 1.20 14.75; 1.51 8.86 6.10; 0.00 7.33 6.00; 0.00 7.33 8.20; 1.51 8.86 8.18; 1.51 8.87 10.35; 0.00 7.33 10.34; 3.03 7.34 12.47; 1.51 8.87 12.51; 1.51 8.84 14.62; 0.00 7.31 14.62"}, "run_times": ["structure search with the learned potential PET-MAD and D3 (90 atoms): 147 s on 16 vCPUs (AMD EPYC).", "r²SCAN+rVV10 relaxation of the stack in our DFT code (90 atoms): 162 s on 16 vCPUs (AMD EPYC).", "r²SCAN+rVV10 gating of the stack with frozen ions in our DFT code (90 atoms): 249 s on 16 vCPUs (AMD EPYC).", "r²SCAN+rVV10 gating of the stack with relaxed ions in our DFT code (90 atoms): 910 s on 16 vCPUs (AMD EPYC).", "r²SCAN+rVV10 dielectric response of the bulk crystal in our DFT code (6 atoms): 23 s on 16 vCPUs (AMD EPYC)."]}